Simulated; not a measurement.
{"formula": "C10H7N3S2", "space_group": "P2_1/m", "property": "spin–orbit splittings at the band edges", "method": {"name": "r²SCAN with spin–orbit coupling", "program": "dft", "known_error": "In our tests on 11 semiconductors with no atom heavier than tellurium, r²SCAN's split-off energies were typically 5% under the measured ones (in Carrier and Wei, arXiv:cond-mat/0403409), while its gaps are usually too narrow, and its spin splittings have had only one test against measurement (Sakano et al., arXiv:1205.3005)."}, "notes": ["The bands, and so the gap, were made self-consistent with spin–orbit coupling, with no atom moved.", "The crystal has an inversion, which with time reversal keeps every level twofold, so no band's spins are split.", "Coordinates of k are in the reciprocal axes of the conventional cell.", "The remaining notes are on the crystal's structure and ground state.", "In a crystal of molecules, the gap in r²SCAN+rVV10 was typically 35 to 45% narrower than by G₀W₀ in our tests."], "structure": {"cell": {"a": 5.627, "b": 6.899, "c": 12.923, "beta": 98.4}, "sites": [["C", "2e", 0.0193, 0.25, 0.0696], ["C", "2e", 0.1927, 0.25, 0.9123], ["C", "2e", 0.2074, 0.25, 0.2761], ["C", "2e", 0.3388, 0.25, 0.8257], ["C", "2e", 0.6318, 0.25, 0.4138], ["C", "2e", 0.8495, 0.25, 0.4855], ["C", "4f", 0.3129, 0.0739, 0.3101], ["C", "4f", 0.4739, 0.5733, 0.621], ["H", "2e", 0.53, 0.25, 0.8547], ["H", "4f", 0.2284, 0.5605, 0.281], ["H", "4f", 0.2937, 0.1219, 0.7773], ["H", "4f", 0.3856, 0.0609, 0.5944], ["N", "2e", 0.0252, 0.25, 0.5445], ["N", "2e", 0.858, 0.25, 0.986], ["N", "2e", 0.9584, 0.25, 0.8965], ["S", "2e", 0.3127, 0.25, 0.0439], ["S", "2e", 0.9269, 0.25, 0.1928]], "relaxed_in": "r²SCAN+rVV10", "starting_structure": "a measured one from the Crystallography Open Database"}, "values": {"r²SCAN_gap_without_the_coupling_eV": 2.47, "r²SCAN_gap_with_the_coupling_eV": 2.47, "valence_top_at": "zone-boundary point k = (0.5, 0, −0.5)", "conduction_bottom_at": "zone-boundary point k = (0.5, 0, −0.5)", "valence_spin_splitting_meV": 0, "valence_spin_splitting_coefficient_α_eV_Å": 0, "conduction_spin_splitting_meV": 0, "conduction_spin_splitting_coefficient_α_eV_Å": 0}, "ground_state": {"method": "r²SCAN+rVV10", "program": "dft", "energy_above_hull_meV_per_atom": 294, "magnetic_order": "none"}, "notes_on_the_results": {"notes": ["Without the coupling, neither edge is a threefold level that lies clear of the other bands, so no split-off energy is given.", "The remaining notes are on the crystal's structure and ground state.", "Its volume ends 5% smaller than in the measured structure from which it began. The calculation leaves out thermal and zero-point expansion."]}, "run_times": {"this_property": ["r²SCAN single point, 2 runs (44 atoms): 7 s (24 k-points) and 12 s (84 k-points) on 16 vCPUs (AMD EPYC).", "r²SCAN single point with band energies, 2 runs (44 atoms, 24 k-points): 7 s (bands at 17 k-points) and 16 s (bands at 61 k-points) on 16 vCPUs (AMD EPYC).", "r²SCAN+SOC single point with band energies (44 atoms, 24 k-points, with a search for the band edges over many further k-points): 20 s on 16 vCPUs (AMD EPYC).", "Together these used 17 vCPU-minutes."]}}